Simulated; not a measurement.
{"formula": "Ba2MoO4", "space_group": "Immm", "property": "band gap", "method": {"name": "HSE06, without phonons or spin–orbit coupling", "program": "dft", "known_error": "In our tests HSE06 left no gap in two magnets that are measured to have one of about 1 eV or more."}, "notes": ["The calculation keeps the crystal's symmetry, so it could miss a gap that needs orbitals or charges to order, or atoms to pair.", "Spin–orbit coupling, which is left out, can open a gap in a partly filled 4d or 5d shell.", "An atomic sphere holds only a third to three quarters of a 4d or 5d ion's spin.", "The remaining notes are on the crystal's structure and ground state.", "r²SCAN+U can choose the wrong magnetic order, or give one to a crystal that really has none.", "With a U, an order of the d orbitals can distort a crystal far more than it really does."], "caution": "The crystal's structure or ground state is in some doubt; see the notes after the results.", "values": {"band_gap_eV": 0.0, "sizes_of_the_largest_moments_within_atomic_spheres_μB": {"Mo": 0.98}}, "structure": {"cell": {"a": 3.971, "b": 4.116, "c": 13.551}, "sites": [["Ba", "4i", 0, 0, 0.3523], ["Mo", "2a", 0, 0, 0], ["O", "2b", 0, 0.5, 0.5], ["O", "2d", 0.5, 0, 0.5], ["O", "4i", 0, 0, 0.155]], "relaxed_in": "r²SCAN+U (U = 2.7 eV on Mo)", "starting_structure": "a calculated one, made by putting other elements into a structure from the Materials Project or the Crystallography Open Database and relaxing it with the learned potential PET-OMat"}, "ground_state": {"method": "r²SCAN+U", "program": "dft", "energy_above_hull_meV_per_atom": 14, "band_gap_eV": 0.0, "magnetic_order": "antiferromagnetic", "kind_of_order_is_decided_in_this_method": false}, "notes_on_the_results": {"notes": ["The remaining notes are on the crystal's structure and ground state.", "The crystal's relaxation began in space group I4/mmm with 7 atoms in the primitive cell, and didn't keep that symmetry.", "The crystal lies 14 meV per atom above another structure of this formula, one from Alexandria in space group Immm too but with its atoms arranged differently.", "The magnetic order is undecided, since the states that were compared may fill their orbitals differently.", "Against the structure on which the magnetic orders were first compared, the lowest one's relaxation strains the crystal by up to 1.9%.", "The crystal comes out as a metal with its U, which suits insulators: a U favours moments, and an order of charges or orbitals that would open a gap can be missed."]}, "run_times": {"this_property": ["HSE06 single point with band energies, 2 runs (14 atoms, 80 k-points, bands at 5 k-points, spin-polarised): 6.8 to 13 min each on 16 vCPUs (AMD EPYC).", "PBEsol+U single point, 6 runs (14 atoms, 12 k-points, spin-polarised): 7 to 42 s each on 4 vCPUs (Intel Xeon), summing to 2.5 min.", "PBEsol+U search for the lowest filling of the orbitals (14 atoms, 12 k-points, spin-polarised, light settings): 36 s on 4 vCPUs (Intel Xeon).", "Together these used 5.5 vCPU-hours."]}}